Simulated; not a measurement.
{"formula": "Y4AuInO", "space_group": "Cmcm", "property": "orbital make-up of the electronic states", "method": {"name": "r²SCAN, with Löwdin's projections of the states", "program": "our DFT code", "known_error": "In our tests on 61 crystals, our DFT code and VASP agreed within 0.05 eV on a centre and 1 point on a share nine times in ten, but another choice of orbitals often changes a share by 10 to 60% of itself, and typically moves a centre by 0.1 eV, or by 0.3 for an early metal's d and 0.7 for a metal's p."}, "notes": ["Our DFT code projects the states on free atoms' orbitals, made orthogonal by Löwdin's method, and our own script averages over energy, so counts and shares are approximate.", "A shell's centre is the mean energy of the middle 80% of its filled states, over all its element's atoms, and its marks are the means around their 10% and 90% points. Its count includes its share of the bonds, so a formally empty shell has one too.", "What a shell has below the lowest energy that is counted, as in the 2s bands of N, O and F, is left out, so its count can be short.", "Energies are from the Fermi level, and states are counted down to −12 eV, or −17 for In 5s. A shell may have gaps between its marks, so its centre is a mean and needn't be a level. Weight in a distant band can pull a mark far out, and the centre too.", "Densities of states are of both spins, and are converged to about 5%, except beside narrow peaks and in dips. Those at the Fermi level are averaged over about 0.1 eV, so beside a steep edge they take in its tail.", "The rest of the states lies in shells that aren't named, such as most elements' outer s, or in no orbital, as between the atoms. Most metals' empty p shells aren't projected on, so their neighbours' counts and shares take in part of that weight.", "The d shell of Y is wide enough to take in part of the neighbours' states, so its weight in the filled states and at the Fermi level can be too high.", "These states are calculated without spin–orbit coupling, which would split Au 5d and In 5p."], "values": {"filled_shells": {"Y 4d": {"electrons_per_atom": 1.9, "centre_eV": -2.09, "lower_mark_eV": -5.9, "upper_mark_eV": -0.3}, "Au 5d": {"electrons_per_atom": 9.5, "centre_eV": -4.9, "lower_mark_eV": -5.2, "upper_mark_eV": -4.6}, "In 5s": {"electrons_per_atom": 1.2, "centre_eV": -5.78, "lower_mark_eV": -6.6, "upper_mark_eV": -4.2}, "In 5p": {"electrons_per_atom": 2.7, "centre_eV": -1.5, "lower_mark_eV": -2.9, "upper_mark_eV": -0.6}, "O 2p": {"electrons_per_atom": 4.9, "centre_eV": -5.91, "lower_mark_eV": -6.6, "upper_mark_eV": -5.0}}, "states_at_the_fermi_level_per_eV_per_atom": 0.29, "mean_states_per_eV_per_atom_in_ranges_from_the_fermi_level": {"−1.5 to 0 eV": 0.62, "−0.3 to 0 eV": 0.46, "0 to 0.3 eV": 0.33, "0 to 1.5 eV": 0.66}, "shares_at_the_fermi_level_percent": {"Y 4d": 76, "In 5p": 9, "Au 5d": 2, "O 2p": 1, "the rest": 13}, "states_at_the_fermi_level_per_eV_per_atom_of_its_element": {"Y 4d": 0.39, "Au 5d": 0.041, "In 5s": 0.005, "In 5p": 0.17, "O 2p": 0.014}}, "structure": {"cell": {"a": 6.633, "b": 15.203, "c": 6.645}, "sites": [["Y", "4c", 0, 0.0621, 0.25], ["Y", "4c", 0, 0.4179, 0.25], ["Y", "8d", 0.25, 0.25, 0], ["Au", "4c", 0, 0.8774, 0.25], ["In", "4c", 0, 0.6159, 0.25], ["O", "4c", 0, 0.2579, 0.25]], "relaxed_in": "r²SCAN", "starting_structure": "a calculated one from the Alexandria database"}, "ground_state": {"method": "r²SCAN", "program": "our DFT code", "energy_above_hull_meV_per_atom": 83, "magnetic_order": "none"}, "notes_on_the_results": {"notes": ["Within 1.5 eV of the Fermi level the density of states, per eV and atom and averaged over about 0.1 eV, is highest (1.10) at −0.60 eV. It stays above half of that from −1.18 to −0.28 eV. Within 1.5 eV of the Fermi level it is lowest (0.24) at +0.05 eV."]}, "run_times": {"this_property": ["Our DFT code, r²SCAN single point with density of states (14 atoms, 6×6×6 k-mesh, 1,210-point k-mesh for the density of states): 41 s on 16 vCPUs (AMD EPYC)."]}}